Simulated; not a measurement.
{"formula": "EuFe2Cl8", "space_group": "P2/c", "property": "altermagnetism and spin splitting", "method": {"name": "r²SCAN+U+rVV10 (U = 2.5 eV on Fe)", "program": "dft", "known_error": "Its classing of a given order agreed with a second analysis for all 137 antiferromagnets in our tests, so it is as sure as the calculated order and structure."}, "notes": ["These values belong to the calculated collinear order, which may well not be the real one, and another order would have others.", "The remaining notes are on the crystal's structure and ground state.", "r²SCAN can make the volume of a compound of divalent Eu 5% too small.", "Going by its formulas, the lowest mixture of competing phases holds more trivalent Eu than the crystal does. r²SCAN binds that ion too weakly, and so puts the crystal too low against that mixture, by up to about 30 meV per atom.", "r²SCAN puts europium's filled 4f states too high, so the real gap may be much wider than r²SCAN's.", "r²SCAN+U+rVV10 can choose the wrong magnetic order, or give one to a crystal that really has none."], "caution": "The crystal's structure or ground state is in some doubt; see the notes after the results.", "structure": {"cell": {"a": 6.57, "b": 6.928, "c": 12.932, "beta": 92.63}, "sites": [["Eu", "2e", 0, 0.1702, 0.25], ["Fe", "4g", 0.1722, 0.2522, 0.9113], ["Cl", "4g", 0.1446, 0.1577, 0.6285], ["Cl", "4g", 0.2674, 0.4911, 0.3235], ["Cl", "4g", 0.2134, 0.3328, 0.0775], ["Cl", "4g", 0.3458, -0.0125, 0.871]], "relaxed_in": "r²SCAN+U+rVV10 (U = 2.5 eV on Fe)", "starting_structure": "a guess, made by putting other elements into another crystal's structure, and relaxing or resizing it with learned potentials"}, "values": {"is_altermagnet": false, "largest_spin_moment_within_a_sphere_μB": 6.65, "best_other_order_less_best_altermagnet_meV_per_magnetic_atom": -13}, "ground_state": {"method": "r²SCAN+U+rVV10", "program": "dft", "energy_above_hull_meV_per_atom": 64, "magnetic_order": "antiferromagnetic"}, "notes_on_the_results": {"notes": ["In the calculated order, Fe spins are parallel out to 4.80 Å, and opposed in all of the Fe–Fe pairs at 5.89 Å and in all at 5.93 Å. In the calculated order, Eu spins are opposed in all of the Eu–Eu pairs at 6.57 Å and in none at 6.88 Å. The real crystal's pattern can be another.", "It isn't an altermagnet, since a translation takes one spin's atoms to the other's, which makes the two spins' bands the same at every k-point. Of the orders that were searched, the best altermagnet lies 13 meV per Eu or Fe atom higher. That compares the best order of each sort on the structure and k-points of the search's rougher runs, and so leaves out what each gains by relaxing.", "The remaining notes are on the crystal's structure and ground state.", "The crystal's relaxation moved far from the starting structure."]}}